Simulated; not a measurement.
{"formula": "SrAgZn11", "space_group": "C2/m", "property": "orbital make-up of the electronic states", "method": {"name": "r²SCAN, with Löwdin's projections of the states", "program": "our DFT code", "known_error": "In our tests on 61 crystals, our DFT code and VASP agreed within 0.05 eV on a centre and 1 point on a share nine times in ten, but another choice of orbitals often changes a share by 10 to 60% of itself, and typically moves a centre by 0.1 eV, or by 0.3 for an early metal's d and 0.7 for a metal's p."}, "notes": ["Our DFT code projects the states on free atoms' orbitals, made orthogonal by Löwdin's method, and our own script averages over energy, so counts and shares are approximate.", "A shell's centre is the mean energy of the middle 80% of its filled states, over all its element's atoms, and its marks are the means around their 10% and 90% points. Its count includes its share of the bonds, so a formally empty shell has one too.", "In our tests against measurement (in arXiv:1505.05245 and arXiv:2007.11150), r²SCAN put the d states of Zn and Cd 1.6 to 3.2 eV too high.", "Energies are from the Fermi level, and states are counted down to −12 eV, or −17 for Zn 3d. A shell may have gaps between its marks, so its centre is a mean and needn't be a level. Weight in a distant band can pull a mark far out, and the centre too.", "Densities of states are of both spins, and are converged to about 5%, except beside narrow peaks and in dips. Those at the Fermi level are averaged over about 0.1 eV, so beside a steep edge they take in its tail.", "The empty d shell of Sr is projected on for the shares, and not for the counts.", "The d shell of Sr is wide enough to take in part of the neighbours' states, so its weight at the Fermi level can be too high."], "caution": "Some of these results are doubtful; see the notes after them.", "structure": {"cell": {"a": 5.172, "b": 12.888, "c": 6.846, "beta": 112}, "sites": [["Sr", "2a", 0, 0, 0], ["Ag", "2c", 0, 0, 0.5], ["Zn", "2d", 0, 0.5, 0.5], ["Zn", "4e", 0.25, 0.25, 0], ["Zn", "8j", 0.109, 0.3825, 0.228], ["Zn", "8j", 0.1855, 0.1797, 0.3565]], "relaxed_in": "r²SCAN", "starting_structure": "a calculated one from the Alexandria database"}, "values": {"filled_shells": {"Ag 4d": {"electrons_per_atom": 9.8, "centre_eV": -5.54, "lower_mark_eV": -7.1, "upper_mark_eV": -4.7}, "Zn 3d": {"electrons_per_atom": 10.0, "centre_eV": -7.61, "lower_mark_eV": -8.3, "upper_mark_eV": -7.1}}, "states_at_the_fermi_level_per_eV_per_atom": 0.33, "mean_states_per_eV_per_atom_in_ranges_from_the_fermi_level": {"−1.5 to 0 eV": 0.34, "−0.3 to 0 eV": 0.37, "0 to 0.3 eV": 0.26, "0 to 1.5 eV": 0.23}, "shares_at_the_fermi_level_percent": {"Sr 4d": 23, "Zn 3d": 2, "Ag 4d": 1, "the rest": 74}, "states_at_the_fermi_level_per_eV_per_atom_of_its_element": {"Sr 4d": 0.99, "Ag 4d": 0.052, "Zn 3d": 0.007}}, "ground_state": {"method": "r²SCAN", "program": "our DFT code", "energy_above_hull_meV_per_atom": 88, "magnetic_order": "none"}, "notes_on_the_results": {"notes": ["Within 1.5 eV of the Fermi level the density of states, per eV and atom and averaged over about 0.1 eV, is highest (0.38) at −0.35 eV. Within 1.5 eV of the Fermi level it is lowest (0.20) at +0.65 eV.", "The rest of the states lies in shells that aren't named, such as most elements' outer s, or in no orbital, as between the atoms. At the Fermi level it is so large that the named shells are a poor description. Most metals' empty p shells aren't projected on, so their neighbours' counts and shares take in part of that weight."]}, "run_times": {"this_property": ["Our DFT code, r²SCAN single point with density of states, 2 runs (13 atoms, 384 k-points, 2,475-point k-mesh for the density of states): 63 to 66 s each on 16 vCPUs (AMD EPYC).", "Of these, the runs added for the analysis of the shells (methods run: r²SCAN) used 18 vCPU-minutes.", "Of these, the runs added for the analysis of the Fermi level (methods run: r²SCAN) used 17 vCPU-minutes.", "A calculation may also rest on runs that weren't added for it."]}}